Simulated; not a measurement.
{"formula": "C7H11Cl4N2Sb", "space_group": "C2/c", "property": "spin–orbit splittings at the band edges", "method": {"name": "r²SCAN with spin–orbit coupling", "program": "dft", "known_error": "In our tests on 11 semiconductors with no atom heavier than tellurium, r²SCAN's split-off energies were typically 5% under the measured ones (in Carrier and Wei, arXiv:cond-mat/0403409), while its gaps are usually too narrow, and its spin splittings have had only one test against measurement (Sakano et al., arXiv:1205.3005)."}, "notes": ["The bands, and so the gap, were made self-consistent with spin–orbit coupling, with no atom moved.", "The crystal has an inversion, which with time reversal keeps every level twofold, so no band's spins are split.", "Coordinates of k are in the reciprocal axes of the conventional cell.", "The remaining notes are on the crystal's structure and ground state.", "The gap in r²SCAN+rVV10 is typically 20 to 30% too narrow, by our tests."], "values": {"r²SCAN_gap_without_the_coupling_eV": 3.37, "r²SCAN_gap_with_the_coupling_eV": 3.36, "valence_top_at": "near k = (0.33, 0, 0.04)", "conduction_bottom_at": "near k = (0.67, 0, 0)", "valence_spin_splitting_meV": 0, "valence_spin_splitting_coefficient_α_eV_Å": 0, "conduction_spin_splitting_meV": 0, "conduction_spin_splitting_coefficient_α_eV_Å": 0}, "structure": {"cell": {"a": 13.503, "b": 14.91, "c": 7.279, "beta": 123.43}, "sites": [["N", "4e", 0, 0.1267, 0.25], ["N", "4e", 0, 0.8514, 0.25], ["H", "4e", 0, 0.1951, 0.25], ["H", "8f", 0.0887, 0.2691, 0.7993], ["H", "8f", 0.1246, 0.1855, 0.6732], ["H", "8f", 0.1702, 0.1231, 0.3162], ["H", "8f", 0.1788, 0.0414, 0.8185], ["H", "8f", 0.1823, 0.1786, 0.9582], ["Sb", "4e", 0, 0.4315, 0.25], ["C", "4e", 0, 0.9412, 0.25], ["C", "8f", 0.0967, 0.0824, 0.2873], ["C", "8f", 0.0996, 0.009, 0.7884], ["C", "8f", 0.1048, 0.198, 0.7978], ["Cl", "8f", 0.1275, 0.3156, 0.2415], ["Cl", "8f", 0.1407, 0.4317, 0.6867]], "relaxed_in": "r²SCAN+rVV10", "starting_structure": "a measured one from the Crystallography Open Database"}, "ground_state": {"method": "r²SCAN+rVV10", "program": "dft", "energy_above_hull_meV_per_atom": 148, "magnetic_order": "none"}, "notes_on_the_results": {"notes": ["Without the coupling, neither edge is a threefold level that lies clear of the other bands, so no split-off energy is given.", "The remaining notes are on the crystal's structure and ground state.", "Its volume ends 6% smaller than in the measured structure from which it began. The calculation leaves out thermal and zero-point expansion."]}, "run_times": {"this_property": ["r²SCAN single point, 2 runs (50 atoms): 7 s (18 k-points) and 18 s (75 k-points) on 16 vCPUs (Intel Xeon).", "r²SCAN single point with band energies, 2 runs (50 atoms, 18 k-points): 21 s (bands at 44 k-points) and 24 s (bands at 62 k-points) on 16 vCPUs (Intel Xeon).", "r²SCAN+SOC single point with band energies (50 atoms, 18 k-points, with a search for the band edges over many further k-points): 30 s on 16 vCPUs (Intel Xeon).", "Together these used 27 vCPU-minutes."]}}